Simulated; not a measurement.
{"series": "Permittivity and gap: perovskite CaTiO₃ with 1 Al for Ti and 1 M for Ti in 8 formula units, in the lowest arrangement found, stress-free", "what_changes": "M", "about": "These values are gathered from the members' own records, and the series may have further members that aren't given here. A pair of members is compared in the methods that have both. The methods disagree on it if two put it in opposite orders, each by more than any stated margin, and it's otherwise too close to tell if one is within that margin. Signs are counted likewise. A percentage is null where the mean size is within the margin. Agreement between methods doesn't show that they're right.", "quantities": [{"quantity": "1000 over the mean static permittivity", "methods_and_checks": ["DFT in VASP at 0 K, in small ordered cells, from structures that the learned potential PET-MAD proposed. Each functional has its own relaxations. A ferroelectric cell's permittivity is that of one frozen domain. So a dopant or strain that makes it more polar can lower it here, and yet raise it at room temperature, by bringing the Curie point nearer. No such permittivity has a check against measurements. Of the checks against measurements that bear on such cells, r²SCAN+rVV10 passed 2 and missed 3, as the members' records say. It missed the check of changes with doping and alloying. A doped cell is one arrangement in one shape of cell, either of which can decide the sign of a change. Undoped CaTiO₃'s permittivity in r²SCAN+rVV10 is about 290 to 590 along its axes, against a measured 170 at room temperature (quoted by Železný and others)."], "members": [{"member": "Nb", "note": "Its own record lists a doubt.", "r²SCAN+rVV10": 4.8, "PBEsol": 3.1, "LDA": 8.4}, {"member": "Ta", "note": "Its own record lists a doubt.", "r²SCAN+rVV10": 6.0, "PBEsol": 3.5, "LDA": 9.1}], "agreement": {"margin": 0.3, "all methods": {"on_each_member's_sign": {"agree": 2, "disagree": 0}, "on_each_pair's_order": {"agree": 1, "disagree": 0}}, "PBEsol against r²SCAN+rVV10": {"on_each_member's_sign": {"agree": 2, "disagree": 0}, "on_each_pair's_order": {"agree": 1, "disagree": 0}, "mean_difference": -2.1, "mean_absolute_difference_as_percent_of_the_mean_size": 38.9, "mean_absolute_difference_in_changes_between_members_as_percent_of_their_mean_size": 66.7}, "LDA against r²SCAN+rVV10": {"on_each_member's_sign": {"agree": 2, "disagree": 0}, "on_each_pair's_order": {"agree": 1, "disagree": 0}, "mean_difference": 3.35, "mean_absolute_difference_as_percent_of_the_mean_size": 62.0, "mean_absolute_difference_in_changes_between_members_as_percent_of_their_mean_size": 41.7}}}, {"quantity": "the permittivity between fields of ±1 MV/cm along the most polarisable axis", "methods_and_checks": ["DFT in VASP at 0 K, in small ordered cells, from structures that the learned potential PET-MAD proposed. Each functional has its own relaxations. Of the checks against measurements that bear on such cells, r²SCAN+rVV10 passed none and missed 1, as the members' records say. A doped cell is one arrangement in one shape of cell, either of which can decide the sign of a change."], "members": [{"member": "Nb", "note": "Its own record lists a doubt.", "r²SCAN+rVV10": 136.0, "PBEsol": 147.0, "LDA": 103.0}, {"member": "Ta", "note": "Its own record lists a doubt.", "r²SCAN+rVV10": 118.0, "PBEsol": 132.0, "LDA": 96.2}], "agreement": {"margin": 3.1, "all methods": {"on_each_member's_sign": {"agree": 2, "disagree": 0}, "on_each_pair's_order": {"agree": 1, "disagree": 0}}, "PBEsol against r²SCAN+rVV10": {"on_each_member's_sign": {"agree": 2, "disagree": 0}, "on_each_pair's_order": {"agree": 1, "disagree": 0}, "mean_difference": 12.5, "mean_absolute_difference_as_percent_of_the_mean_size": 9.8, "mean_absolute_difference_in_changes_between_members_as_percent_of_their_mean_size": 16.7}, "LDA against r²SCAN+rVV10": {"on_each_member's_sign": {"agree": 2, "disagree": 0}, "on_each_pair's_order": {"agree": 1, "disagree": 0}, "mean_difference": -27.4, "mean_absolute_difference_as_percent_of_the_mean_size": 21.6, "mean_absolute_difference_in_changes_between_members_as_percent_of_their_mean_size": 62.2}}}, {"quantity": "the gap, in eV", "methods_and_checks": ["DFT in VASP at 0 K, in small ordered cells, from structures that the learned potential PET-MAD proposed. Each functional has its own relaxations, but for the hybrids and any G₀W₀, which are on the r²SCAN+rVV10 structures. Of the checks against measurements that bear on such cells, HSE06 passed 1 and missed none, as the members' records say. A doped cell is one arrangement in one shape of cell, either of which can decide the sign of a change."], "members": [{"member": "Nb", "note": "Its own record lists a doubt.", "r²SCAN+rVV10": 2.6, "PBEsol": 2.25, "LDA": 2.28, "HSE06": 3.72, "dielectric-dependent hybrid": 3.75}, {"member": "Ta", "note": "Its own record lists a doubt.", "r²SCAN+rVV10": 2.72, "PBEsol": 2.36, "LDA": 2.38, "HSE06": 3.87, "dielectric-dependent hybrid": 3.9}], "agreement": {"margin": 0.02, "all methods": {"on_each_member's_sign": {"agree": 2, "disagree": 0}, "on_each_pair's_order": {"agree": 1, "disagree": 0}}, "PBEsol against r²SCAN+rVV10": {"on_each_member's_sign": {"agree": 2, "disagree": 0}, "on_each_pair's_order": {"agree": 1, "disagree": 0}, "mean_difference": -0.355, "mean_absolute_difference_as_percent_of_the_mean_size": 13.3, "mean_absolute_difference_in_changes_between_members_as_percent_of_their_mean_size": 8.3}, "LDA against r²SCAN+rVV10": {"on_each_member's_sign": {"agree": 2, "disagree": 0}, "on_each_pair's_order": {"agree": 1, "disagree": 0}, "mean_difference": -0.33, "mean_absolute_difference_as_percent_of_the_mean_size": 12.4, "mean_absolute_difference_in_changes_between_members_as_percent_of_their_mean_size": 16.7}, "HSE06 against r²SCAN+rVV10": {"on_each_member's_sign": {"agree": 2, "disagree": 0}, "on_each_pair's_order": {"agree": 1, "disagree": 0}, "mean_difference": 1.14, "mean_absolute_difference_as_percent_of_the_mean_size": 42.7, "mean_absolute_difference_in_changes_between_members_as_percent_of_their_mean_size": 25.0}, "dielectric-dependent hybrid against r²SCAN+rVV10": {"on_each_member's_sign": {"agree": 2, "disagree": 0}, "on_each_pair's_order": {"agree": 1, "disagree": 0}, "mean_difference": 1.16, "mean_absolute_difference_as_percent_of_the_mean_size": 43.8, "mean_absolute_difference_in_changes_between_members_as_percent_of_their_mean_size": 25.0}}}]}